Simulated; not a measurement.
{"formula": "SrAg2Au4", "space_group": "I4/mmm", "property": "Bader charges", "method": {"name": "r²SCAN, with Bader's analysis of the density", "program": "our DFT code", "known_error": "In our tests on over 100 crystals, our DFT code's and VASP's mean charges of an element differed by 0.01 e in the median, and by about 0.3 e at most, in perchlorates, where our DFT code's match a calculation with all the electrons."}, "notes": ["A Bader charge is not an oxidation state: in a salt it's usually smaller, and in an alloy it also counts how the atoms share the space.", "Our own script averages the atoms' charges, and gives any maximum of the density on a bond between two like atoms of a non-metal or metalloid to those atoms.", "Electrons between the atoms, as in an electride, count as an atom's unless the density has a maximum there.", "The values leave out spin–orbit coupling."], "structure": {"cell": {"a": 7.246, "c": 5.417}, "sites": [["Sr", "2a", 0, 0, 0], ["Ag", "4d", 0, 0.5, 0.25], ["Au", "8h", 0.3049, 0.3049, 0]], "relaxed_in": "r²SCAN", "starting_structure": "a calculated one from the Alexandria database"}, "values": {"mean_charges_e": {"Sr": 1.47, "Ag": 0.16, "Au": -0.45}, "mean_basin_volumes_Å3": {"Sr": 17.4, "Ag": 17.2, "Au": 22.6}}, "ground_state": {"method": "r²SCAN", "program": "our DFT code", "energy_above_hull_meV_per_atom": 4, "magnetic_order": "none"}, "run_times": {"this_property": ["Our DFT code, r²SCAN single point with Bader charges (7 atoms, 9×9×9 k-mesh): 18 s on 4 vCPUs (AMD EPYC)."]}}